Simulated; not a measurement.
{"formula": "MgGeO3", "space_group": "R-3", "property": "point defect", "of": {"defect": "Ge on Mg's site"}, "method": {"name": "HSE06 supercell at one k-point, with the atoms held where r²SCAN left them after a search in PBEsol, and corrected for its size", "program": "VASP 6.6.1, with our DFT code for the band gap and the permittivities, and pydefect 0.10.1 for the correction", "known_error": "This sort of defect wasn't checked systematically, but donors' levels deeper than 0.1 eV were 0.3 eV from measured ones on average, and anion vacancies' 0.5 eV."}, "notes": ["Charges from +2 to 0 were calculated, in a supercell of 80 atoms whose images lie 9.9 Å apart. There, at one mean-value k-point, away from Γ, VASP relaxed eleven defect structures with PBEsol, and then, with r²SCAN, the best at each charge that the defect held. A relaxation stops, often at its first step in the second functional, once it is predicted to gain under 4 meV more in the first or 8 meV in the second, and that gain is counted. One that runs out of steps may have up to 50 meV left. The size correction (after Kumagai and Oba) uses a static permittivity of 10.2.", "Only the nearest neighbours are listed, so longer bonds may be left out.", "The remaining notes are on the crystal's structure and ground state.", "The measured crystal that matches it was made under high pressure, and may be only metastable at normal pressure.", "A real form can lie above another if it is made at high pressure or temperature. DFT can also misrank two forms, as r²SCAN puts rutile above anatase, and hcp Co above bcc.", "The gap in r²SCAN is typically 20 to 30% too narrow, by our tests."], "caution": "Some of these results are doubtful; see the notes after them.", "values": {"host_band_gap_eV": 5.94, "stable_charges": [2, 0], "further_charges_may_be_stable": true, "transition_levels": [{"charges": "+2/0", "above_valence_band_eV": 4.07, "below_conduction_band_eV": 1.86}]}, "structure": {"cell": {"a": 4.943, "c": 13.749}, "sites": [["Mg", "6c", 0, 0, 0.1415], ["Ge", "6c", 0, 0, 0.3463], ["O", "18f", 0.0175, 0.3759, 0.9227]], "relaxed_in": "r²SCAN", "starting_structure": "a measured one from the Crystallography Open Database"}, "ground_state": {"method": "r²SCAN", "program": "our DFT code", "energy_above_hull_meV_per_atom": 9, "magnetic_order": "none"}, "notes_on_the_results": {"notes": ["VASP then ran HSE06 on three of the defect's structures and on the perfect cell, with the atoms held. Those are the states that were stable in r²SCAN or might become so, and the hybrid hasn't tested any other charge. The valence-band top is the perfect cell's highest level, moved by r²SCAN's step from its k-point to the true top, and the gap of 5.9 eV is HSE06's by our DFT code.", "As the Fermi level rises through the gap, the defect's charge goes from +2 to 0. (+2/0) lies 4.07 eV above the valence-band top and 1.86 eV below the conduction-band bottom. It takes more than one electron at once (negative U), and there the charge +1 lies 0.29 eV higher. No negative state was found to be stable in the gap.", "Counting from the valence-band top, the study from r²SCAN's energies, in the same gap, has (+2/0) at 4.13 eV.", "At a charge of +2, it has 6 O at 1.88 to 2.03 Å, where Mg had 6 O at 2.02 to 2.18 Å. At a charge of 0, it has 6 O at 2.11 to 2.34 Å, where Mg had 6 O at 2.02 to 2.18 Å.", "No run was made at a negative charge, since the search stops where PBEsol shows no level of the defect's own for more electrons, so such a state isn't ruled out.", "HSE06 often makes so wide a gap too narrow, by a few tenths of an eV or, in the widest, by over 2 eV, so levels may lie further from one edge or both than is given, and one just inside the true gap may be missed.", "The remaining notes are on the crystal's structure and ground state.", "The crystal lies 9 meV per atom above another structure of this formula, a measured one (COD 9000963) in space group C2/c."]}, "run_times": {"this_property": ["Our DFT code, r²SCAN single point (10 atoms, 100 k-points): 6 s on 4 vCPUs (AMD EPYC).", "Our DFT code, HSE06 single point with band energies (10 atoms, 4×4×4 k-mesh, bands at 2 k-points): 13 s on 16 vCPUs (AMD EPYC).", "Our DFT code, r²SCAN single point with band energies (10 atoms, 6×6×6 k-mesh, bands at 4 k-points): 7 s on 4 vCPUs (AMD EPYC).", "Our DFT code, r²SCAN DFPT Γ-point phonons, permittivity and Born charges with their ground state (10 atoms, 100 k-points, further k-points of its own for the field's response): 8 s on 16 vCPUs (AMD EPYC).", "pydefect, finite-size charge corrections, 10 runs: 2 to 3 s each on 4 vCPUs, summing to 28 s.", "Its runs, timed or not, include those on the perfect crystal, and the semilocal search for the defect's structures."]}}